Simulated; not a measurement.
{"material": "amorphous Al₀.₈Ga₀.₂O₁.₅ on monolayer MoSe₂", "family": "amorphous insulators on monolayer channels", "design": {"channel": "MoSe2", "host": "Al", "guest": "Ga", "share": 0.2, "nitrogen": 0}, "what": "one cell of amorphous Al₀.₈Ga₀.₂O₁.₅", "formula": "Al40Ga10O75", "method": "Quenched from the melt with the learned potential PET-MAD, which also gave the vibrations, and relaxed with its cell in r²SCAN (our DFT code). The gap with vibrations is from one snapshot, so its difference from the gap at rest is noisy. A gap is at Γ. It passes over one filled level for every 20 anions, and up to as many empty ones that are spread over fewer than ten atoms. Our DFT code is version 0.2.0, and VASP is version 6.6.1, in our patched build r10. PET-MAD gives forces in two ways, as the gradient of its energy and by a quicker direct prediction, which needn't agree with it. This cell was quenched with the gradient, and the glasses in the method's own check against measurements with the direct forces. The optical permittivity is from r²SCAN in VASP.", "check_against_measurements": {"summary": "This method failed its check, against 20 barriers for holes by photoemission on MoS₂ and WS₂ of one or more layers. A change of insulator was 1.31 eV off (root mean square), where 0.5 was allowed and predicting no change gives 1.28. The values were 1.0 eV off, and the worst, one each of TiO₂ and ZnO, 2.5 eV. Three changes of channel on silica were 0.95 eV off, against 0.57. Six conduction edges by internal photoemission were from 0.4 eV too low to 1.4 eV too high. These figures are from before hydrogen was tethered to the anions in the melt. The channel's gap, which the barrier for electrons subtracts, is unchecked, as are the density, the permittivity and the bonds.", "properties": {}}, "caveats": ["By our own rule, a cell is partly crystallised if its cations' strongest Bragg peak is over half a perfect crystal's. Glassy ones have 0.15 to 0.4 of it, and some lie between.", "The hybrid's gaps of these glasses can miss those of real films by about 2 eV either way. Silica's is 9.9 eV against a measured 8.9 (Afanas'ev and Stesmans, 2000)."], "quench_ps": 13.8, "partly_crystallised": false, "density_g_cm3": 3.614, "optical_permittivity_zz": 2.951, "gap_ev": {"r2scan": 3.768, "hse06": 4.879, "dielectric_dependent_pbe0": 6.533, "dielectric_dependent_pbe0_with_vibrations": 6.38}, "cations": {"Al": {"anions_around": 4.625, "median_bond_angstrom": 1.827}, "Ga": {"anions_around": 4.5, "median_bond_angstrom": 1.887}}, "largest_force_left_ev_angstrom": 0.052, "structure_from_learned_potential": {"lattice_angstrom": [[11.127, 0.0, 0.0], [0.0, 11.127, 0.0], [0.0, 0.0, 11.127]], "sites_fractional": [["Ga", 0.7702, 0.6565, 0.4561], ["O", 0.1058, 0.2393, 0.5818], ["O", 0.9722, 0.7036, 0.2255], ["O", 0.9263, 0.3761, 0.878], ["O", 0.4926, 0.97, 0.0873], ["O", 0.3111, 0.5258, 0.974], ["O", 0.7971, 0.5994, 0.1099], ["Al", 0.8573, 0.3455, 0.7389], ["O", 0.6849, 0.5494, 0.3644], ["O", 0.7216, 0.0534, 0.0588], ["O", 0.3419, 0.3474, 0.131], ["O", 0.8155, 0.1712, 0.219], ["O", 0.0959, 0.6585, 0.6057], ["O", 0.6928, 0.6485, 0.5961], ["Al", 0.0628, 0.7292, 0.9436], ["O", 0.068, 0.8651, 0.8627], ["Al", 0.1617, 0.9875, 0.821], ["Al", 0.5518, 0.6858, 0.1287], ["Ga", 0.7838, 0.1121, 0.599], ["Ga", 0.1906, 0.3212, 0.1939], ["O", 0.9269, 0.6254, 0.4381], ["Al", 0.1749, 0.5879, 0.7182], ["Al", 0.9121, 0.2981, 0.2373], ["Al", 0.2706, 0.9182, 0.3931], ["Al", 0.6357, 0.3797, 0.8907], ["Ga", 0.5951, 0.1642, 0.3504], ["Al", 0.0936, 0.824, 0.5892], ["O", 0.7359, 0.516, 0.9079], ["O", 0.8873, 0.4491, 0.2833], ["Al", 0.4128, 0.6059, 0.8759], ["Al", 0.4123, 0.7798, 0.533], ["Al", 0.6894, 0.6708, 0.9245], ["O", 0.3254, 0.9953, 0.809], ["O", 0.3562, 0.7636, 0.8885], ["Ga", 0.3039, 0.7939, 0.0444], ["Ga", 0.2348, 0.3137, 0.6814], ["Al", 0.3589, 0.0673, 0.0717], ["O", 0.6907, 0.7914, 0.0412], ["O", 0.9092, 0.7581, 0.9675], ["O", 0.1761, 0.8577, 0.2763], ["Al", 0.8905, 0.8442, 0.8212], ["O", 0.608, 0.0067, 0.3081], ["Al", 0.4235, 0.8771, 0.8029], ["O", 0.5269, 0.5258, 0.7717], ["Ga", 0.4233, 0.5101, 0.6342], ["O", 0.5147, 0.3785, 0.9925], ["Al", 0.8614, 0.4736, 0.0068], ["O", 0.5347, 0.1683, 0.724], ["O", 0.8978, 0.0467, 0.4943], ["O", 0.1689, 0.0471, 0.4351], ["Al", 0.174, 0.5443, 0.0702], ["Al", 0.3638, 0.3296, 0.4173], ["O", 0.0907, 0.6129, 0.8438], ["Al", 0.1781, 0.0959, 0.588], ["Al", 0.8708, 0.0428, 0.1382], ["O", 0.7139, 0.2404, 0.9373], ["O", 0.8877, 0.4588, 0.6352], ["O", 0.4243, 0.8673, 0.4004], ["O", 0.3394, 0.0086, 0.2475], ["Al", 0.6262, 0.9393, 0.0035], ["O", 0.0151, 0.5225, 0.0216], ["O", 0.0333, 0.2899, 0.1387], ["Al", 0.0133, 0.0769, 0.3904], ["Al", 0.0697, 0.4473, 0.881], ["O", 0.0087, 0.8595, 0.4513], ["O", 0.1274, 0.1348, 0.8542], ["O", 0.7281, 0.955, 0.6171], ["O", 0.0173, 0.0092, 0.2387], ["Al", 0.01, 0.5505, 0.3065], ["Al", 0.6522, 0.8736, 0.7299], ["O", 0.8511, 0.1845, 0.7327], ["O", 0.3872, 0.1732, 0.9586], ["O", 0.6026, 0.7824, 0.2514], ["O", 0.5863, 0.2568, 0.2058], ["O", 0.1461, 0.4982, 0.2192], ["Al", 0.8479, 0.7484, 0.1149], ["O", 0.1713, 0.352, 0.9654], ["O", 0.4101, 0.7585, 0.1606], ["Al", 0.3899, 0.1564, 0.794], ["O", 0.3044, 0.1597, 0.6515], ["Al", 0.1829, 0.997, 0.1873], ["O", 0.3527, 0.3257, 0.7999], ["O", 0.2264, 0.2897, 0.355], ["Al", 0.7063, 0.2201, 0.1], ["O", 0.5379, 0.6506, 0.9692], ["O", 0.7385, 0.7567, 0.7998], ["O", 0.936, 0.8272, 0.6644], ["Ga", 0.5544, 0.2524, 0.5894], ["O", 0.4938, 0.8299, 0.6655], ["Al", 0.8646, 0.8929, 0.538], ["O", 0.4645, 0.2107, 0.4463], ["O", 0.1249, 0.9701, 0.6632], ["Al", 0.4922, 0.3924, 0.1626], ["O", 0.2047, 0.1458, 0.1235], ["O", 0.5801, 0.5297, 0.1715], ["Al", 0.472, 0.8996, 0.2447], ["O", 0.166, 0.7052, 0.0588], ["O", 0.2534, 0.8256, 0.5318], ["O", 0.3225, 0.3983, 0.5573], ["O", 0.1294, 0.4347, 0.7263], ["O", 0.7805, 0.3719, 0.1124], ["O", 0.2427, 0.9474, 0.0427], ["O", 0.8355, 0.8914, 0.2018], ["O", 0.9361, 0.1092, 0.0052], ["Al", 0.707, 0.8847, 0.3028], ["Al", 0.0202, 0.8357, 0.2961], ["O", 0.7719, 0.8207, 0.4285], ["Al", 0.3467, 0.3461, 0.9631], ["Al", 0.0975, 0.3152, 0.4453], ["O", 0.5655, 0.9258, 0.8566], ["Al", 0.819, 0.1214, 0.8891], ["O", 0.9898, 0.2322, 0.3668], ["O", 0.8014, 0.9717, 0.8459], ["O", 0.4502, 0.6258, 0.5034], ["Ga", 0.6714, 0.512, 0.6725], ["O", 0.6879, 0.2006, 0.4968], ["O", 0.6971, 0.3644, 0.7388], ["Ga", 0.0875, 0.1981, 0.9993], ["Al", 0.7393, 0.498, 0.2175], ["Al", 0.5393, 0.5221, 0.4186], ["O", 0.5621, 0.4259, 0.554], ["O", 0.3263, 0.6072, 0.7271], ["Al", 0.9921, 0.544, 0.5557], ["O", 0.0742, 0.4671, 0.4445], ["O", 0.4513, 0.4271, 0.3292]]}, "structure_after_r2scan": {"lattice_angstrom": [[11.138, 0.11, 0.156], [0.11, 11.03, 0.088], [0.156, 0.088, 11.135]], "sites_fractional": [["Ga", 0.7619, 0.6654, 0.455], ["O", 0.1052, 0.24, 0.5834], ["O", 0.9731, 0.7025, 0.2282], ["O", 0.9283, 0.3749, 0.8779], ["O", 0.5015, 0.9683, 0.0746], ["O", 0.312, 0.5256, 0.9754], ["O", 0.8016, 0.5971, 0.115], ["Al", 0.8543, 0.3453, 0.7433], ["O", 0.6824, 0.5546, 0.3683], ["O", 0.723, 0.0553, 0.064], ["O", 0.3416, 0.3464, 0.1322], ["O", 0.8149, 0.1671, 0.2264], ["O", 0.0904, 0.6601, 0.6048], ["O", 0.6833, 0.6689, 0.6008], ["Al", 0.0695, 0.7348, 0.9414], ["O", 0.0736, 0.8714, 0.863], ["Al", 0.1664, 0.9917, 0.8186], ["Al", 0.5553, 0.6876, 0.1281], ["Ga", 0.7723, 0.1066, 0.6104], ["Ga", 0.1893, 0.3168, 0.1945], ["O", 0.9191, 0.6294, 0.4421], ["Al", 0.1734, 0.5886, 0.714], ["Al", 0.9098, 0.296, 0.2404], ["Al", 0.2706, 0.917, 0.3873], ["Al", 0.6387, 0.3815, 0.8959], ["Ga", 0.5957, 0.1638, 0.3522], ["Al", 0.0927, 0.8281, 0.5893], ["O", 0.737, 0.512, 0.9172], ["O", 0.8845, 0.4474, 0.291], ["Al", 0.4137, 0.6069, 0.8764], ["Al", 0.4055, 0.7777, 0.527], ["Al", 0.6893, 0.667, 0.9266], ["O", 0.3305, 0.9979, 0.8081], ["O", 0.3552, 0.7633, 0.8872], ["Ga", 0.3059, 0.7911, 0.0458], ["Ga", 0.2334, 0.3147, 0.6815], ["Al", 0.3649, 0.0635, 0.0664], ["O", 0.6938, 0.7866, 0.0391], ["O", 0.9154, 0.759, 0.9679], ["O", 0.1786, 0.8569, 0.2736], ["Al", 0.885, 0.843, 0.8233], ["O", 0.6035, 0.0078, 0.3042], ["Al", 0.427, 0.8756, 0.8003], ["O", 0.5293, 0.5374, 0.7682], ["Ga", 0.4242, 0.5095, 0.6363], ["O", 0.5132, 0.3816, 0.9928], ["Al", 0.8633, 0.4704, 0.0117], ["O", 0.5382, 0.166, 0.7214], ["O", 0.8943, 0.0502, 0.5031], ["O", 0.17, 0.0475, 0.4325], ["Al", 0.1714, 0.542, 0.0699], ["Al", 0.3591, 0.3321, 0.4173], ["O", 0.0953, 0.615, 0.845], ["Al", 0.1834, 0.0981, 0.5839], ["Al", 0.8725, 0.0419, 0.1396], ["O", 0.7176, 0.2441, 0.9438], ["O", 0.8732, 0.4692, 0.6406], ["O", 0.4237, 0.8681, 0.3956], ["O", 0.3418, 0.0094, 0.2391], ["Al", 0.6436, 0.9391, 0.9831], ["O", 0.0146, 0.5198, 0.0214], ["O", 0.0321, 0.2899, 0.1401], ["Al", 0.0112, 0.0711, 0.3946], ["Al", 0.0696, 0.4486, 0.8808], ["O", 0.0087, 0.8651, 0.4498], ["O", 0.131, 0.1408, 0.8517], ["O", 0.7269, 0.944, 0.6254], ["O", 0.0167, 0.0072, 0.2396], ["Al", 0.0056, 0.5497, 0.3092], ["Al", 0.6453, 0.8295, 0.7054], ["O", 0.8469, 0.1815, 0.7376], ["O", 0.3879, 0.1751, 0.9549], ["O", 0.6057, 0.7823, 0.2502], ["O", 0.5856, 0.2594, 0.2086], ["O", 0.1411, 0.4953, 0.2199], ["Al", 0.8504, 0.7463, 0.1138], ["O", 0.1738, 0.3539, 0.9641], ["O", 0.4124, 0.76, 0.1614], ["Al", 0.3917, 0.1582, 0.7911], ["O", 0.3068, 0.1613, 0.6487], ["Al", 0.1841, 0.9982, 0.1841], ["O", 0.3543, 0.3302, 0.7954], ["O", 0.2247, 0.2901, 0.3572], ["Al", 0.7079, 0.2182, 0.1062], ["O", 0.5372, 0.6495, 0.9708], ["O", 0.7491, 0.7456, 0.8006], ["O", 0.9382, 0.8349, 0.6672], ["Ga", 0.5507, 0.2544, 0.587], ["O", 0.4847, 0.8213, 0.6575], ["Al", 0.8637, 0.8946, 0.5389], ["O", 0.4634, 0.214, 0.4472], ["O", 0.1325, 0.9716, 0.662], ["Al", 0.49, 0.3943, 0.1624], ["O", 0.2052, 0.1471, 0.1212], ["O", 0.5824, 0.5289, 0.1747], ["Al", 0.4758, 0.9019, 0.2379], ["O", 0.1662, 0.7051, 0.0592], ["O", 0.2486, 0.8215, 0.5247], ["O", 0.3229, 0.4019, 0.5573], ["O", 0.1232, 0.4364, 0.7231], ["O", 0.7857, 0.3679, 0.1208], ["O", 0.2462, 0.9476, 0.0405], ["O", 0.837, 0.8896, 0.1976], ["O", 0.9398, 0.1107, 0.0075], ["Al", 0.7062, 0.8873, 0.2973], ["Al", 0.0225, 0.8346, 0.2947], ["O", 0.7714, 0.8302, 0.4262], ["Al", 0.3481, 0.3473, 0.9625], ["Al", 0.0923, 0.3134, 0.4457], ["O", 0.5736, 0.9023, 0.8428], ["Al", 0.8214, 0.1219, 0.897], ["O", 0.9898, 0.2293, 0.3683], ["O", 0.7966, 0.9689, 0.8695], ["O", 0.4468, 0.625, 0.5], ["Ga", 0.6751, 0.5165, 0.6685], ["O", 0.6854, 0.1953, 0.4978], ["O", 0.6946, 0.3677, 0.7434], ["Ga", 0.0895, 0.2005, 0.9992], ["Al", 0.7398, 0.4973, 0.2231], ["Al", 0.5344, 0.5224, 0.4138], ["O", 0.5666, 0.4294, 0.5532], ["O", 0.3233, 0.6064, 0.7273], ["Al", 0.9859, 0.5484, 0.559], ["O", 0.0668, 0.4668, 0.4483], ["O", 0.4465, 0.43, 0.3281]]}, "run_times": ["r²SCAN and HSE06 on the channel in our DFT code, 2 runs (3 to 12 atoms): 10 to 58 s each on 16 vCPUs (AMD EPYC).", "melt and quench of the film with PET-MAD, 16 runs (162 atoms): 1,390 to 3,641 s each on 4 vCPUs (AMD EPYC, Intel Xeon).", "relaxation of the sheet on the film with PET-MAD and D3, 16 runs (198 atoms): 428 to 922 s each on 4 vCPUs (AMD EPYC, Intel Xeon).", "r²SCAN+rVV10 relaxation of the stack in our DFT code, 16 runs (198 atoms): 62 to 133 s each on 16 vCPUs (AMD EPYC).", "melt, quench and vibrations of the glass with PET-MAD, on its energy's gradient, 6 runs (125 atoms): 4,374 to 4,922 s each on 4 vCPUs (AMD EPYC).", "r²SCAN relaxation of the glass in our DFT code, 6 runs (125 atoms): 120 to 239 s each on 16 vCPUs (AMD EPYC, Intel Xeon).", "levels of the glass in our DFT code, once with HSE06 and twice with dielectric-dependent PBE0, 6 runs (125 atoms): 197 to 391 s each on 16 vCPUs (AMD EPYC, Intel Xeon)."]}